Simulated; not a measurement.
{"material": "amorphous Al₀.₆La₀.₄O₁.₅ on 4H-SiC", "family": "amorphous insulators on GaN and silicon carbide", "design": {"channel": "4H-SiC", "host": "Al", "guest": "La", "share": 0.4, "nitrogen": 0}, "what": "one cell of amorphous Al₀.₆La₀.₄O₁.₅", "formula": "Al25La17O63", "method": "Quenched from the melt with the learned potential PET-MAD, which also gave the vibrations, and relaxed with its cell in r²SCAN (our DFT code). The gap with vibrations is from one snapshot, so its difference from the gap at rest is noisy. A gap is at Γ. It passes over one filled level for every 20 anions, and up to as many empty ones that are spread over fewer than ten atoms. The optical permittivity is from r²SCAN in VASP.", "check_against_measurements": {"summary": "Barriers for holes were compared with 18 photoemission values from three groups, mostly of simple oxides on GaN. A change of insulator within one group's values was 0.63 eV off, against 1.03 eV for predicting no change, but among the metal oxides alone it was hardly better than predicting no change. Barriers for electrons failed the same check (1.6 eV off, no better than no change), and oxynitrides, the interface's own dipole and the other properties are unchecked.", "properties": {"barrier for holes": {"bar": "missed, with an error in a change of 0.63 eV, where 0.5 was allowed and predicting no change gives 1.03", "least_change_taken_as_resolved": "0.65 eV"}}, "failed": {"barrier for electrons": "an error in a change of 1.63 eV, against a bar of 0.50 and 1.60 for predicting no change"}}, "known_limit": "Against 12 measured cases on GaN and SiC, ten of this method's conduction edges were within about 0.8 eV, as often high as low. MgO's was about 3 eV too low, and that of an oxide of Al and Ti 1.5 eV too high. So a change in the barrier for electrons between insulators was no better than predicting none.", "caveats": ["By our own rule, a cell is partly crystallised if its cations' strongest Bragg peak is over half a perfect crystal's. Glassy ones have 0.15 to 0.4 of it, and some lie between.", "The hybrid's gaps of these glasses can miss those of real films by about 2 eV either way. Silica's is 9.9 eV against a measured 8.9 (Afanas'ev and Stesmans, 2000), and MgO's barriers on GaN are 2.3 eV for holes and 0.1 for electrons, against a measured 1.2 and 2.8 (Supardan and colleagues, 2019)."], "quench_ps": 14.7, "partly_crystallised": false, "density_g_cm3": 4.576, "optical_permittivity_zz": 3.335, "gap_ev": {"r2scan": 4.563, "hse06": 5.62, "dielectric_dependent_pbe0": 6.826, "dielectric_dependent_pbe0_with_vibrations": 6.528}, "cations": {"Al": {"anions_around": 4.16, "median_bond_angstrom": 1.765}, "La": {"anions_around": 7.353, "median_bond_angstrom": 2.544}}, "largest_force_left_ev_angstrom": 0.052, "structure_from_learned_potential": {"lattice_angstrom": [[11.368, 0.0, 0.0], [0.0, 11.368, 0.0], [0.0, 0.0, 11.368]], "sites_fractional": [["Al", 0.941, 0.3542, 0.8997], ["O", 0.3513, 0.5739, 0.0696], ["Al", 0.4053, 0.468, 0.475], ["La", 0.5009, 0.0236, 0.4181], ["Al", 0.9329, 0.7016, 0.6915], ["La", 0.9185, 0.5624, 0.4116], ["O", 0.3281, 0.6662, 0.3694], ["Al", 0.5857, 0.9894, 0.9234], ["La", 0.5333, 0.5275, 0.6978], ["O", 0.7804, 0.1663, 0.508], ["La", 0.2133, 0.5314, 0.2556], ["O", 0.9022, 0.7536, 0.8315], ["O", 0.5952, 0.8725, 0.8241], ["O", 0.7526, 0.4659, 0.3241], ["O", 0.2892, 0.7897, 0.9328], ["O", 0.1059, 0.887, 0.5748], ["O", 0.3628, 0.1184, 0.5569], ["Al", 0.3574, 0.8074, 0.321], ["O", 0.546, 0.5381, 0.4884], ["O", 0.2016, 0.4276, 0.9406], ["La", 0.6212, 0.2698, 0.8793], ["Al", 0.2659, 0.0151, 0.2001], ["O", 0.0094, 0.5915, 0.2171], ["Al", 0.0688, 0.1226, 0.7918], ["Al", 0.1246, 0.2991, 0.0299], ["O", 0.0312, 0.1862, 0.0985], ["La", 0.8838, 0.783, 0.2149], ["O", 0.2045, 0.0538, 0.8148], ["O", 0.1054, 0.4671, 0.4167], ["O", 0.3327, 0.3157, 0.7545], ["O", 0.653, 0.4901, 0.9423], ["O", 0.6307, 0.8949, 0.5656], ["La", 0.8261, 0.0422, 0.6727], ["O", 0.5753, 0.2195, 0.3336], ["Al", 0.3419, 0.2601, 0.6094], ["O", 0.6988, 0.0883, 0.8391], ["La", 0.0682, 0.8515, 0.9148], ["Al", 0.24, 0.5804, 0.9633], ["Al", 0.5021, 0.5245, 0.0104], ["O", 0.9408, 0.4559, 0.7883], ["O", 0.5609, 0.491, 0.1539], ["O", 0.4911, 0.8903, 0.0462], ["Al", 0.8805, 0.1352, 0.393], ["Al", 0.3089, 0.0869, 0.9234], ["O", 0.8192, 0.1706, 0.2548], ["Al", 0.3436, 0.8626, 0.0537], ["O", 0.0768, 0.6528, 0.6632], ["O", 0.7024, 0.3962, 0.6808], ["Al", 0.3223, 0.3378, 0.9029], ["O", 0.6314, 0.2285, 0.0989], ["O", 0.1829, 0.3241, 0.1856], ["O", 0.9325, 0.3871, 0.5548], ["O", 0.4637, 0.0913, 0.9048], ["La", 0.5866, 0.63, 0.3055], ["Al", 0.3827, 0.7182, 0.8361], ["O", 0.0156, 0.2286, 0.3796], ["O", 0.644, 0.0025, 0.2568], ["O", 0.2706, 0.2229, 0.9905], ["La", 0.1706, 0.0635, 0.5049], ["La", 0.4278, 0.2881, 0.1867], ["La", 0.6684, 0.3392, 0.4686], ["O", 0.0595, 0.2574, 0.8726], ["O", 0.1546, 0.0736, 0.2837], ["O", 0.2792, 0.8531, 0.1968], ["Al", 0.0627, 0.3361, 0.4842], ["Al", 0.602, 0.8877, 0.159], ["O", 0.4527, 0.3797, 0.965], ["O", 0.8701, 0.8253, 0.601], ["O", 0.9338, 0.9958, 0.4287], ["O", 0.3743, 0.4218, 0.3333], ["O", 0.3176, 0.5325, 0.5851], ["Al", 0.8471, 0.4524, 0.6684], ["O", 0.4119, 0.7749, 0.6945], ["Al", 0.7301, 0.7615, 0.551], ["Al", 0.9921, 0.5672, 0.0657], ["O", 0.1899, 0.2921, 0.5641], ["Al", 0.0904, 0.206, 0.2387], ["O", 0.4615, 0.3435, 0.5567], ["Al", 0.6687, 0.1504, 0.2288], ["O", 0.9595, 0.0252, 0.8499], ["O", 0.2634, 0.9978, 0.0427], ["O", 0.8424, 0.5991, 0.6162], ["La", 0.1573, 0.4664, 0.7107], ["O", 0.2886, 0.5955, 0.8149], ["O", 0.6432, 0.6968, 0.6681], ["La", 0.7544, 0.4207, 0.116], ["O", 0.3221, 0.9022, 0.437], ["O", 0.0137, 0.1286, 0.648], ["O", 0.5043, 0.8287, 0.2862], ["O", 0.9618, 0.8968, 0.0738], ["La", 0.859, 0.082, 0.0221], ["O", 0.5044, 0.6444, 0.8961], ["O", 0.7498, 0.7161, 0.4066], ["Al", 0.5583, 0.8274, 0.6861], ["O", 0.8144, 0.285, 0.9442], ["O", 0.0013, 0.7538, 0.3905], ["Al", 0.979, 0.8642, 0.4909], ["O", 0.8485, 0.6158, 0.0544], ["O", 0.6842, 0.7526, 0.1529], ["O", 0.1052, 0.645, 0.9976], ["La", 0.7146, 0.7149, 0.9341], ["O", 0.3901, 0.0915, 0.2451], ["O", 0.9938, 0.415, 0.034], ["La", 0.2449, 0.7342, 0.5593], ["O", 0.6959, 0.9532, 0.0333]]}, "structure_after_r2scan": {"lattice_angstrom": [[11.064, 0.15, 0.037], [0.15, 11.745, 0.071], [0.037, 0.071, 11.296]], "sites_fractional": [["Al", 0.9431, 0.3554, 0.908], ["O", 0.3396, 0.5692, 0.058], ["Al", 0.4133, 0.467, 0.4721], ["La", 0.5029, 0.0259, 0.4194], ["Al", 0.908, 0.6847, 0.6963], ["La", 0.9205, 0.5674, 0.4212], ["O", 0.329, 0.6728, 0.3612], ["Al", 0.6027, 0.0029, 0.9066], ["La", 0.5713, 0.5388, 0.6967], ["O", 0.7813, 0.1559, 0.5081], ["La", 0.2173, 0.5379, 0.2516], ["O", 0.8879, 0.7454, 0.8347], ["O", 0.6009, 0.8822, 0.8193], ["O", 0.7567, 0.4664, 0.3221], ["O", 0.279, 0.7988, 0.9334], ["O", 0.1021, 0.8874, 0.6046], ["O", 0.3696, 0.1209, 0.5608], ["Al", 0.3591, 0.8131, 0.3242], ["O", 0.5572, 0.5305, 0.4808], ["O", 0.1995, 0.4262, 0.9237], ["La", 0.6158, 0.2754, 0.8713], ["Al", 0.2656, 0.0141, 0.1988], ["O", 0.99, 0.6079, 0.2181], ["Al", 0.0717, 0.1249, 0.7954], ["Al", 0.1243, 0.2916, 0.0367], ["O", 0.032, 0.1843, 0.1068], ["La", 0.9034, 0.8125, 0.2409], ["O", 0.2185, 0.0704, 0.8024], ["O", 0.1016, 0.4567, 0.4026], ["O", 0.3575, 0.313, 0.7579], ["O", 0.6233, 0.4737, 0.8954], ["O", 0.625, 0.9148, 0.5656], ["La", 0.8295, 0.0385, 0.6729], ["O", 0.5768, 0.2157, 0.3364], ["Al", 0.3498, 0.26, 0.611], ["O", 0.7112, 0.0943, 0.8336], ["La", 0.0571, 0.8395, 0.9068], ["Al", 0.225, 0.5732, 0.9534], ["Al", 0.4928, 0.5263, 0.9938], ["O", 0.9497, 0.4453, 0.7885], ["O", 0.5829, 0.543, 0.1213], ["O", 0.4983, 0.8479, 0.059], ["Al", 0.8863, 0.1222, 0.3964], ["Al", 0.3146, 0.0902, 0.9208], ["O", 0.8275, 0.157, 0.2559], ["Al", 0.345, 0.8607, 0.0532], ["O", 0.0516, 0.6377, 0.6427], ["O", 0.7079, 0.3701, 0.6805], ["Al", 0.3254, 0.3352, 0.9048], ["O", 0.632, 0.2295, 0.1038], ["O", 0.1875, 0.315, 0.1909], ["O", 0.9342, 0.3881, 0.5518], ["O", 0.4723, 0.0928, 0.9044], ["La", 0.594, 0.635, 0.3028], ["Al", 0.3673, 0.7241, 0.8316], ["O", 0.0176, 0.2193, 0.389], ["O", 0.6498, 0.0037, 0.2593], ["O", 0.2722, 0.222, 0.9909], ["La", 0.1771, 0.0568, 0.523], ["La", 0.4192, 0.2771, 0.1901], ["La", 0.6741, 0.3341, 0.4666], ["O", 0.0555, 0.2491, 0.8848], ["O", 0.1538, 0.0688, 0.2899], ["O", 0.2787, 0.8592, 0.199], ["Al", 0.0648, 0.3321, 0.4805], ["Al", 0.607, 0.8921, 0.1646], ["O", 0.4462, 0.3759, 0.9888], ["O", 0.8629, 0.813, 0.6032], ["O", 0.935, 0.9802, 0.4321], ["O", 0.3848, 0.4342, 0.3232], ["O", 0.3157, 0.5346, 0.575], ["Al", 0.8489, 0.4357, 0.6736], ["O", 0.3964, 0.7943, 0.6965], ["Al", 0.7179, 0.7866, 0.5395], ["Al", 0.9767, 0.5652, 0.0693], ["O", 0.1942, 0.2951, 0.5673], ["Al", 0.0928, 0.2014, 0.2465], ["O", 0.4637, 0.3394, 0.5445], ["Al", 0.6718, 0.1476, 0.2305], ["O", 0.9682, 0.0228, 0.8514], ["O", 0.2761, 0.0008, 0.041], ["O", 0.8124, 0.5789, 0.6387], ["La", 0.1579, 0.4674, 0.7014], ["O", 0.2633, 0.6149, 0.8062], ["O", 0.6279, 0.7176, 0.646], ["La", 0.7491, 0.4164, 0.1171], ["O", 0.318, 0.9006, 0.4436], ["O", 0.0142, 0.1331, 0.6508], ["O", 0.5128, 0.8334, 0.2988], ["O", 0.9629, 0.8987, 0.0726], ["La", 0.8649, 0.0867, 0.0222], ["O", 0.4951, 0.6494, 0.8847], ["O", 0.7576, 0.7259, 0.4059], ["Al", 0.5458, 0.8419, 0.6852], ["O", 0.8118, 0.2905, 0.9488], ["O", 0.0301, 0.7518, 0.4101], ["Al", 0.9854, 0.8561, 0.5091], ["O", 0.8274, 0.5818, 0.0305], ["O", 0.7129, 0.7717, 0.1645], ["O", 0.0914, 0.6391, 0.999], ["La", 0.6967, 0.727, 0.9599], ["O", 0.3912, 0.0878, 0.2431], ["O", 0.9985, 0.4127, 0.0443], ["La", 0.2378, 0.7291, 0.5564], ["O", 0.6878, 0.9645, 0.0332]]}, "run_times": ["r²SCAN and HSE06 on the channel's crystal in our DFT code (8 atoms): 8 s on 16 vCPUs (Intel Xeon).", "melt, quench and vibrations of the glass with PET-MAD, 6 runs (105 atoms): 1,071 to 1,302 s each on 4 vCPUs (Intel Xeon).", "r²SCAN relaxation of the glass in our DFT code, 6 runs (105 atoms): 210 to 512 s each on 16 vCPUs (AMD EPYC, Intel Xeon).", "levels of the glass in our DFT code, once with HSE06 and twice with dielectric-dependent PBE0, 6 runs (105 atoms): 208 to 375 s each on 16 vCPUs (AMD EPYC).", "melt and quench of the insulator on the channel with PET-MAD, 10 runs (280 atoms): 1,265 to 1,733 s each on 16 vCPUs (AMD EPYC).", "r²SCAN relaxation of the stack in our DFT code, 10 runs (376 atoms): 306 to 637 s each on 16 vCPUs (Intel Xeon)."]}